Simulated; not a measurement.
{"formula": "K2NpGeTe4", "space_group": "P2/m", "property": "magnetic ground state among collinear orders", "method": {"name": "r²SCAN+rVV10", "program": "dft", "known_error": "On compounds of Ce, Yb and the actinides in our tests, it told rightly whether a magnet has a net moment or is an antiferromagnet in 29 of 41, and gave moments to 30 of 43 that have no magnetic order."}, "notes": ["The moments are spins alone, and a site's is that within a sphere whose radius is about 0.4 of its atom's shortest bond.", "A label such as Te1 counts that element's sites, in the structure's order.", "The values with spin–orbit coupling rest on a further run, with no atom moved and the spins started along c. All the others leave it out. A small change in an actinide's spin doesn't show that the coupling matters little.", "A partly filled 5f shell has several states in r²SCAN, and a calculation can end in one that is up to 0.1 eV per atom above the lowest, with another gap and another ranking of the magnetic orders.", "The moments on neptunium are the spins alone, without the orbital moment, which opposes the spin and is usually as large or larger. The real moments on neptunium, and their order, may be quite different, or they may vanish.", "With moments on an open 5f shell, the gap in r²SCAN+rVV10 was typically one to two thirds of HSE06's in our tests, both without spin–orbit coupling, which may narrow them."], "caution": "Some of these results are doubtful; see the notes after them.", "values": {"magnetic_order": "antiferromagnetic", "kind_of_order_is_decided_in_this_method": true, "net_moment_μB_per_formula_unit": 0.0, "site_moments_μB": {"Np": [3.29, -3.29], "Te1": [0.07, -0.07], "Te2": [0.07, -0.07]}, "with_spin_orbit": {"sizes_of_spin_moments_μB": {"Np": 3.11}}, "without_it_on_the_same_k_points": {"sizes_of_spin_moments_μB": {"Np": 3.29}}, "list_of_orders": [{"order": "the ground state's order (spins opposed in none of the Np–Np pairs at 4.46 Å, all at 7.75 Å and all at 8.36 Å)", "energy_meV_per_magnetic_atom": -3.4}, {"order": "spins opposed in none of the Np–Np pairs at 4.46 Å, all at 7.75 Å and none at 8.36 Å", "energy_meV_per_magnetic_atom": -3.1}, {"order": "spins opposed in none of the Np–Np pairs at 4.46 Å, none at 7.75 Å and all at 8.36 Å", "energy_meV_per_magnetic_atom": -0.6}, {"order": "parallel spins", "energy_meV_per_magnetic_atom": 0}, {"order": "spins opposed in all of the Np–Np pairs at 4.46 Å, all at 7.75 Å and all at 8.36 Å", "energy_meV_per_magnetic_atom": 0.0}]}, "structure": {"cell": {"a": 7.748, "b": 4.462, "c": 8.363, "beta": 107.4}, "sites": [["K", "1a", 0, 0, 0], ["K", "1e", 0.5, 0.5, 0], ["Np", "1f", 0, 0.5, 0.5], ["Ge", "1g", 0.5, 0, 0.5], ["Te", "2m", 0.2397, 0, 0.7065], ["Te", "2n", 0.2655, 0.5, 0.2995]], "relaxed_in": "r²SCAN+rVV10", "starting_structure": "a calculated one from the Alexandria database"}, "ground_state": {"method": "r²SCAN+rVV10", "program": "dft", "energy_above_hull_meV_per_atom": 71}, "notes_on_the_results": {"notes": ["By their coarse meshes of k-points, the list's energies can be several meV off.", "Spins are parallel out to 4.46 Å, and opposed in all of the Np–Np pairs at 7.75 Å and in all at 8.36 Å. The spins form alternating (1 0 −1) layers, 6.5 Å apart.", "This is the lowest state found from eight collinear starts. The list's distances and energies, per Np, are from rougher runs with fewer k-points, on the structure relaxed from parallel spins. With the full k-points, and relaxed only where that promised a gain, this state lies 3.4 meV per Np below parallel spins. Relaxing this order promised next to no gain, so its structure is the one to which the parallel start relaxed. The list leaves out further states, from +0.7 up."]}}